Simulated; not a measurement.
{"formula": "Zr3RuO", "space_group": "Cmcm", "property": "optical response and colour of a metal", "method": {"name": "r²SCAN", "program": "dft", "known_error": "In our tests on 21 metals, its reflectance near 633 nm missed the measured one by 4 percentage points in the median, but by 19 to 28 in copper, TiN and AuAl₂, and in an earlier test by 38 in VN."}, "notes": ["The spectrum is that of independent particles, without local fields or spin–orbit coupling. The free electrons' damping isn't calculated, but taken as 0.1 eV. The transitions between bands are smeared by 0.1 eV, and their lifetimes, which would smooth peaks and dips, are left out.", "A reflectance is a flat surface's at normal incidence, and the colour is that of its mirror reflection in daylight. They and ε are means over polarisations. The film is free-standing and has that mean ε, and the sunlight is AM1.5G. The sphere is far smaller than the wavelength, and a value for a range is a mean over photon energy.", "The lowest plasmon is taken as the first energy at which ε₁ rises through zero with an ε₂ under 2, or under 5 if that zero is sharp. The strongest peak of energy loss can lie far higher. Over 8 eV ε₁ often grazes zero, so the plasmon can be many eV wide, and another zero could have counted. Its energy hasn't been tested against measurement."], "values": {"unscreened_plasma_energy_of_free_electrons_eV": 3.03, "least_unscreened_plasma_energy_over_polarisations_eV": 2.77, "polarisation_of_plasmon_and_onset": "along a", "lowest_plasmon_eV": 9.97, "interband_onset_eV": null, "reflectance_percent": {"450 nm": 50, "550 nm": 50, "633 nm": 52, "650 nm": 52}, "permittivity_at_633_nm": {"ε1": 3.3, "ε2": 21}, "interband_ε2": {"0.5 eV": 61, "0.75 eV": 44, "1 eV": 38, "1.25 eV": 28, "1.5 eV": 24, "2 eV": 21, "3 eV": 14, "5 eV": 11}, "colour_CIELAB": {"L*": 77, "a*": 0, "b*": 2, "C*": 2}, "sunlight_absorbed_by_an_opaque_piece_percent": 45, "daylight_through_a_10_nm_film_percent": 23, "width_of_hyperbolic_range_eV": 0.0, "absorption_of_a_small_sphere_in_water_um2_per_um3": {"400 to 700 nm": 14, "700 to 1350 nm": 5.0}, "mean_interband_ε2_from_800_to_2500_nm": 37}, "structure": {"cell": {"a": 3.296, "b": 11.431, "c": 8.915}, "sites": [["Zr", "4c", 0, 0.0573, 0.25], ["Zr", "8f", 0, 0.3645, 0.0596], ["Ru", "4c", 0, 0.7464, 0.25], ["O", "4a", 0, 0, 0]], "relaxed_in": "r²SCAN", "starting_structure": "a calculated one from the Open Quantum Materials Database"}, "ground_state": {"method": "r²SCAN", "program": "dft", "energy_above_hull_meV_per_atom": 50, "magnetic_order": "none"}, "notes_on_the_results": {"notes": ["The free electrons' plasma energy is 3.03 eV (3.4 along a, 2.9 along b and 2.8 along c). The plasmon is given for light polarised along a, where the crystal conducts best. That polarisation's ε₁ first rises through zero at 0.40 eV, but with an ε₂ of 118 that is too damped to count as a plasmon. The lowest zero that is sharp, or has little loss, is the plasmon at 9.97 eV.", "For light polarised along a, the ε₂ of the transitions between bands is already over 1 at 0.3 eV, the lowest energy that is looked at, so no onset is given. A clear window, in which it stays under 1 just above the plasmon, is looked for only where the plasmon lies under 5 eV.", "At 633 nm, by axis, ε is −0.92 + 24i along a, 5.4 + 22i along b and 5.4 + 16i along c. Depending on the polarisation, it reflects 58% along a, 52% along b and 46% along c, a contrast of 11 points by the unrounded values.", "The absorption of a small sphere of it in water has no strong, clear peak between 0.5 and 5 eV, but rises to 47 μm² per μm³ by 5 eV. The sphere's plasmon needs ε₁ near −3.5 and a small ε₂.", "From 1.94 eV to 3.69 eV, ε₁ is negative for one polarisation and positive for another, and that is the widest of several such stretches. But to count as hyperbolic it has to be larger in size than ε₂ in both, and no such range is 0.05 eV wide. Within that stretch it comes nearest at 3.44 eV, where ε is −2.1 + 12i along a, 2.3 + 15i along b and 3.9 + 12i along c."]}, "run_times": {"this_property": ["r²SCAN single point with independent-particle optics (10 atoms, 432 k-points, 91 empty bands): 37 min on 4 vCPUs (AMD EPYC)."]}}